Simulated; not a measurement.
{"formula": "Bi12SiO20", "space_group": "I23", "property": "point defect", "of": {"defect": "Ni on Bi's site"}, "method": {"name": "HSE06 supercell at one k-point, with the atoms held where r²SCAN left them after a search in PBEsol, and corrected for its size", "program": "VASP 6.6.1, with our DFT code for the band gap and the permittivities, and pydefect 0.10.1 for the correction", "known_error": "Twelve levels of V to Ni in five semiconductors, none an oxide or halide, lay 0.2 eV too near the valence band on average and up to 0.75."}, "notes": ["Where Ni has a partly filled d or f shell, its levels are less sure, since its structures and spins are r²SCAN's, and a hybrid too can misplace such a shell.", "In such a compound of Bi, HSE06's gap may be too wide as well as too narrow, and the levels' depths err with it.", "The remaining notes are on the crystal's structure and ground state.", "With spin–orbit coupling a gap in r²SCAN is usually too narrow, so it needn't be nearer the real one than the gap without."], "caution": "Some of these results are doubtful; see the notes after them.", "values": {"host_band_gap_eV": 3.61, "stable_charges": [0, -1, -2], "transition_levels": [{"charges": "0/-1", "above_valence_band_eV": 0.65, "below_conduction_band_eV": 2.96}, {"charges": "-1/-2", "above_valence_band_eV": 3.21, "below_conduction_band_eV": 0.4}]}, "structure": {"cell": {"a": 10.147}, "sites": [["Bi", "24f", 0.0162, 0.1759, 0.3178], ["Si", "2a", 0, 0, 0], ["O", "8c", 0.1972, 0.1972, 0.1972], ["O", "8c", 0.4061, 0.4061, 0.4061], ["O", "24f", 0.0136, 0.3667, 0.7503]], "relaxed_in": "r²SCAN", "starting_structure": "a measured one from the Crystallography Open Database"}, "ground_state": {"method": "r²SCAN", "program": "our DFT code", "energy_above_hull_meV_per_atom": 0, "magnetic_order": "none"}, "notes_on_the_results": {"notes": ["Charges from +1 to −3 were calculated, in a supercell of 66 atoms whose images lie 10.1 Å apart. There, at one mean-value k-point, away from Γ, VASP relaxed 22 defect structures with PBEsol, and then, with r²SCAN, the best at each charge that the defect held. A relaxation stops, often at its first step in the second functional, once it is predicted to gain under 4 meV more in the first or 8 meV in the second, and that gain is counted. One that runs out of steps may have up to 50 meV left. The size correction (after Kumagai and Oba) uses a static permittivity of 42.", "VASP then ran HSE06 on six of the defect's structures and on the perfect cell, with the atoms held. Those are the states that were stable in r²SCAN or might become so, and the hybrid hasn't tested any other charge. The valence-band top is the perfect cell's highest level, moved by r²SCAN's step from its k-point to the true top, and the gap of 3.6 eV is HSE06's by our DFT code. These values leave out spin–orbit coupling, which narrows the ground state's gap by 0.35 eV.", "As the Fermi level rises through the gap, the defect's charge goes from 0 to −1, then −2. (0/−1) lies 0.65 eV above the valence-band top and 2.96 eV below the conduction-band bottom. (−1/−2) lies 3.21 eV above the valence-band top and 0.40 eV below the conduction-band bottom. No positive state was found to be stable in the gap (though the crossing (+1/0) lies only 0.42 eV inside the valence band).", "Counting from the valence-band top, the study from r²SCAN's energies, in the same gap, has (+1/0) at 0.22 eV; (0/−1) at 1.19 eV; (−1/−2) at 2.92 eV; (−2/−3) at 3.22 eV.", "At a charge of −1, with two unpaired electrons and 87% of the atoms' spin on one Ni, it has 4 O at 1.89 to 2.15 Å, where Bi had 3 O at 2.08 to 2.22 Å, and lies 0.7 Å off the site. At a charge of −2, with one unpaired electron and 87% of the atoms' spin on one Ni, it has 3 O at 1.89 to 2.09 Å, where Bi had 3 O at 2.08 to 2.22 Å, and lies 1.1 Å off the site. At a charge of 0, with one unpaired electron and 81% of the atoms' spin on one Ni, it has 4 O at 1.77 to 1.96 Å, where Bi had 3 O at 2.08 to 2.22 Å, and lies 0.9 Å off the site.", "At a charge of +1, HSE06 leaves a force of 0.8 eV/Å, net of any in the perfect cell, on an atom of a localised state that misses being stable by 0.42 eV, so that state might gain up to some tenths of an eV by relaxing.", "Places off the site weren't searched at a charge of −1, and so small an ion may lie lower at one. Only the nearest neighbours are listed, so longer bonds may be left out.", "The remaining notes are on the crystal's structure and ground state.", "The ground state's band edges weren't searched for again with spin–orbit coupling, so its gap with that may be too wide.", "Without spin–orbit coupling, a wide gap in r²SCAN of an oxide of Bi is typically within about 10% of the measured edge of absorption."]}, "run_times": {"this_property": ["Our DFT code, r²SCAN single point (33 atoms, 5×5×5 k-mesh): 23 s on 16 vCPUs (AMD EPYC).", "Our DFT code, HSE06 single point with band energies (33 atoms, 3×3×3 k-mesh, bands at 2 k-points): 2.2 min on 16 vCPUs (AMD EPYC).", "Our DFT code, r²SCAN single point with band energies (33 atoms, 32 k-points, bands at 4 k-points): 27 s on 4 vCPUs (AMD EPYC).", "Our DFT code, r²SCAN DFPT Γ-point phonons, permittivity and Born charges with their ground state (33 atoms, 3×3×3 k-mesh, further k-points of its own for the field's response): 2.7 min on 16 vCPUs (AMD EPYC).", "pydefect, finite-size charge corrections, 38 runs: 2 to 6 s each on 4 vCPUs, summing to 1.7 min.", "Its runs, timed or not, include those on the perfect crystal, and the semilocal search for the defect's structures."]}}